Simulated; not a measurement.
{"property": "adsorption energy", "adsorbate": "WF6", "adsorbate_name": "tungsten hexafluoride", "adsorbate_formula": "F6W", "surface": "bare Ru(10-10)", "definition": "The energy of the slab with one adsorbate, less those of the relaxed clean slab and the free adsorbate, so that a negative one means binding. It has no zero-point, thermal or spin–orbit term.", "method": "Plane-wave PAW DFT, with a dipole correction and Gaussian smearing of 0.2 eV, extrapolated to none. r²SCAN+rVV10 relaxed the slabs at a cutoff of 570 eV with a Γ-centred 3×3 mesh. rev-vdW-DF2 and vdW-DF2 each relaxed the lowest structure and its references again, with no search of its own (so a looser form may be lower in it) and with the slab scaled to its own lattice, at 510 eV (570 for vdW-DF2). The free adsorbate is in a box, at Γ with 0.01 eV of smearing. The DFT code's cutoffs are the middle of a smooth edge, and its single points have its search for lower electronic states. The slab's runs have no spin, though r²SCAN+rVV10 would lower the clean one's free energy at this smearing by 0.22 eV by making it magnetic, which is probably an artefact.", "slab": "The slab was cut from the bulk crystal, with 8 atomic layers. The lowest 4 are held at the bulk's places. Its cell has 64 Ru, and one adsorbate on one side, which is 1.09 per nm².", "search": "The learned potential PET-MAD with D3 and another learned potential proposed poses from 240 starts and 48 further moves. DFT took a few steps in 6 trials, and went on to relax 1. The search was for the whole molecule, and didn't look for its reactions, whose products may lie much lower. Starts were put in contact, so a barrier may lie between the gas and a structure here.", "known_errors": "Against 16 measured energies of NH₃ and small organic molecules on Cu, Ag, Au and Pt, r²SCAN+rVV10 failed our check. It missed them by 0.22 eV on average (31% of their mean), always binding too strongly, and changes between like cases by 0.22 eV (42%). The other methods' errors in the energies were 11% in rev-vdW-DF2, 34% in vdW-DF2 and 55% in RPBE (4 cases). None of those adsorbates had F or W. Against the RPA on its own structures, on Cu, Ru, Mo and TiN, r²SCAN+rVV10 bound molecules more strongly by 0.42 eV on average (44%, in 38 cases), and atoms and radicals by 0.45 eV (12%, in 17). rev-vdW-DF2 did so by 21% and 13%. In 70 random cases, two searches that were at least as thorough as this one differed by over 0.05 eV in five (by up to 1.2 eV, or about 50%), and in a sixth only one of them found a minimum with the molecule whole. So a lower structure is missed in a few per cent or more. In 25 cases, 1.3 to 2 times the area moved the energy by 0.02 eV on average (1%), and 0.19 at most. On ten metallic faces two more held layers moved CO's and O's energies by 0.06 eV on average (2%), and by 0.13 at most.", "adsorption_energy_eV": {"r²SCAN+rVV10": -2.54, "rev-vdW-DF2": -1.87, "vdW-DF2": -1.06}, "agreement": "The 3 functionals agree on the sign. They span 1.48 eV, or 58% of r²SCAN+rVV10's value.", "log10_of_the_desorption_rate_per_s": {"about": "Only an estimate, which takes the binding energy for the barrier. Its prefactor of 1e16 per second is assumed, and could be off by two or three powers of ten. Each 0.1 eV of error in the energy is about another, and r²SCAN+rVV10 mostly binds too strongly, so the true rate is probably higher, and may lie outside the range. A reaction may come first.", "150 °C": {"r²SCAN+rVV10": -14, "range_over_the_functionals": [-14, 3]}, "300 °C": {"r²SCAN+rVV10": -6, "range_over_the_functionals": [-6, 7]}}, "in_r²SCAN+rVV10": {"geometry": {"about": "A bond here is a distance within 0.4 Å of the sum of two covalent radii, or 0.3 Å with H.", "binding": "Its W is bonded to 2 Ru of the surface; 4 of its F are each bonded to 1 Ru of the surface.", "bonds_to_the_surface": {"adsorbate W (which had bonds to 6 F) to surface Ru": {"ang": [2.7, 3.21], "bond_index_ICOBI": [0.57, 0.14]}, "adsorbate F (which had bonds to 1 W) to surface Ru": {"ang": [2.07, 2.07, 2.1, 2.1], "bond_index_ICOBI": [0.25, 0.25, 0.22, 0.22]}}, "height_of_its_lowest_W_over_the_outermost_Ru_ang": 1.83, "its_most_changed_bonds_free_and_adsorbed_ang": {"W–F": [[1.838, 2.095], [1.838, 2.094], [1.838, 2.026], [1.838, 2.026]]}, "largest_move_in_the_slab_but_for_H_ang": {"Ru": 0.09}, "shortest_distance_to_its_periodic_images_ang": 6.23}, "parts_of_the_energy_eV": {"straining_the_slab": 0.19, "straining_the_adsorbate": 5.77, "between_its_periodic_images_without_the_slab": 0.02, "joining_the_two_in_those_shapes": -8.52}, "rVV10's_term_within_the_whole_eV": -0.66, "bader_charges_e": {"net_on_the_adsorbate's_atoms": -1.22, "at_its_closest_bonds_before_and_after": {"adsorbate F (which had bonds to 1 W)": [-0.58, -0.66], "adsorbate W (which had bonds to 6 F)": [3.51, 2.6], "surface Ru": [-0.03, -0.04]}}, "dipole_of_the_free_adsorbate_debye": 0.0, "work_function_clean_and_covered_eV": [4.83, 6.18], "d_band_centre_of_the_clean_site_from_the_fermi_level_eV": {"Ru": -1.82}, "structure": {"about": "In Å, from the slab's nearest atom, with z along the outward normal.", "cell_ang": [[10.788, 0.0, 0.0], [-5.394, 8.504, 0.0], [0.0, 0.0, 29.0]], "adsorbate": ["W -2.10 2.13 1.79", "F -0.39 0.92 1.81", "F -3.96 2.13 2.14", "F -2.61 4.07 2.06", "F -0.39 3.34 1.81", "F -2.61 0.19 2.06", "F -1.67 2.13 3.61"], "nearest_atoms_of_the_slab": ["Ru 0.00 0.00 0.00", "Ru 0.00 4.27 0.00", "Ru -2.72 0.08 -0.03", "Ru -2.72 4.18 -0.03", "Ru -1.32 2.13 -0.80", "Ru -4.08 2.13 -0.75", "Ru 1.37 2.13 -0.77", "Ru -5.42 -0.01 -0.07", "Ru -5.42 4.28 -0.07", "Ru 2.71 0.00 -0.07", "Ru 2.71 4.27 -0.07", "Ru -1.37 -2.11 -0.75", "Ru -1.37 6.37 -0.75"]}}, "as_the_other_functionals_relaxed_it": {"rev-vdW-DF2": {"lattice_longer_by_percent": 0.5, "bond_from_its_W_to_Ru_ang": 2.72}, "vdW-DF2": {"lattice_longer_by_percent": 3.6, "bond_from_its_W_to_Ru_ang": 2.81}}, "orbital_levels_from_the_vacuum_eV": {"about": "An empty level within 1.2 eV of the vacuum is left out.", "r²SCAN+rVV10": {"free_adsorbate": {"highest_filled": -11.17, "lowest_empty": -5.23}}}, "runs_below": "They are those on the slab with its adsorbate, and any that ran out of memory. The references' had like inputs, and are left out with their warnings. The first steps were stopped after six on purpose, which the DFT code can call a failure.", "run_times": ["relaxations with a learned potential, and not DFT (71 atoms): 25 s on one shared H100.", "search for poses with the learned potential PET-MAD-S 1.6.0 and D3 (71 atoms): 892 s on 16 vCPUs (AMD EPYC).", "r²SCAN+rVV10 first steps from several poses in the DFT code, 2 runs (71 atoms): 1,315 to 4,888 s each on 8 vCPUs (Intel Xeon).", "run in the DFT code that needed more memory: 1,023 s on 8 vCPUs (Intel Xeon).", "r²SCAN+rVV10 single point (71 atoms): 515 s on 16 vCPUs (AMD EPYC).", "rev-vdW-DF2 relaxation (71 atoms): 325 s on 8 vCPUs (Intel Xeon).", "rev-vdW-DF2 single point (71 atoms): 334 s on 8 vCPUs (Intel Xeon).", "vdW-DF2 relaxation (71 atoms): 924 s on 8 vCPUs (Intel Xeon).", "vdW-DF2 single point (71 atoms): 340 s on 8 vCPUs (Intel Xeon)."]}